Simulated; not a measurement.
{"formula": "YNi2B2C", "space_group": "I4/mmm", "property": "Raman spectrum", "method": {"name": "harmonic modes at Γ, from force constants by perturbation theory in r²SCAN", "program": "The DFT code, with our own scripts for the modes and their symmetries", "known_error": "In our tests on 8 metals, half of 23 measured Raman lines were met within 2.1%, but three were 13 to 15% off."}, "notes": ["Only a few kinds of bond are examined in naming a mode's motion, so it may also stretch others.", "The lines' areas aren't calculated.", "The k-points can move a metal's low modes far: in our tests a denser mesh raised one by half in one metal, and made a large imaginary one real in another."], "caution": "Some of these results are doubtful; see the notes after them.", "values": {"lines_allowed_by_symmetry": 4, "strongest_line_cm-1": null, "strongest_line_percent_of_area": null, "strongest_line_efficiency_1e-9_per_cm_per_sr": null, "total_efficiency_1e-9_per_cm_per_sr": null, "lines": [{"frequency_cm-1": 204, "symmetry": "B1g", "kinetic_energy_and_motion": "Ni 100%"}, {"frequency_cm-1": 285, "symmetry": "Eg", "kinetic_energy_and_motion": "Ni 94%"}, {"frequency_cm-1": 471, "symmetry": "Eg", "kinetic_energy_and_motion": "B 94%; turns B₂C groups"}, {"frequency_cm-1": 830, "symmetry": "A1g", "kinetic_energy_and_motion": "B 100%; stretches B–C symmetrically"}], "optical_modes_by_where_symmetry_allows_them": {"Raman": "A1g + B1g + 2Eg", "infrared": "3A2u + 3Eu"}}, "structure": {"cell": {"a": 3.519, "c": 10.404}, "sites": [["Y", "2a", 0, 0, 0], ["Ni", "4d", 0, 0.5, 0.25], ["B", "4e", 0, 0, 0.3565], ["C", "2b", 0, 0, 0.5]], "relaxed_in": "r²SCAN", "starting_structure": "a calculated one from the Materials Project"}, "ground_state": {"method": "r²SCAN", "program": "dft", "energy_above_hull_meV_per_atom": 0, "magnetic_order": "none"}, "notes_on_the_results": {"notes": ["In r²SCAN the crystal has no gap, so any laser would be in resonance.", "A separate calculation of its harmonic spectrum, by frozen waves, found no imaginary mode at its own wavevectors."]}, "run_times": {"this_property": ["r²SCAN DFPT Γ-point phonons with their ground state (6 atoms, 1,600 k-points): 3.5 min on 16 vCPUs (AMD EPYC)."]}}